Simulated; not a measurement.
{"material": "amorphous Ti₀.₇Hf₀.₃O₂ on 4H-SiC", "family": "amorphous insulators on GaN and silicon carbide", "design": {"channel": "4H-SiC", "host": "Ti", "guest": "Hf", "share": 0.3, "nitrogen": 0}, "what": "one periodic stack of amorphous Ti₀.₇Hf₀.₃O₂ and 4H-SiC(0001), with two interfaces", "formula": "Hf10Ti23C120H24O78Si120", "method": "Quenched from the melt with the learned potential PET-MAD, and partly relaxed in r²SCAN with the channel's inner planes held. The barriers use this stack's line-up, HSE06 edges for the channel, and dielectric-dependent PBE0 edges for the vibrating glass. The channel is two mirrored halves, whose backs are capped with hydrogen and face each other across a gap.", "check_against_measurements": {"summary": "Barriers for holes were compared with 18 photoemission values from three groups, mostly of simple oxides on GaN. A change of insulator within one group's values was 0.63 eV off, against 1.03 eV for predicting no change, but among the metal oxides alone it was hardly better than predicting no change. Barriers for electrons failed the same check (1.6 eV off, no better than no change), and oxynitrides, the interface's own dipole and the other properties are unchecked.", "properties": {"barrier for holes": {"bar": "missed, with an error in a change of 0.63 eV, where 0.5 was allowed and predicting no change gives 1.03", "least_change_taken_as_resolved": "0.65 eV"}}, "failed": {"barrier for electrons": "an error in a change of 1.63 eV, against a bar of 0.50 and 1.60 for predicting no change"}}, "known_limit": "Against 12 measured cases on GaN and SiC, ten of this method's conduction edges were within about 0.8 eV, as often high as low. MgO's was about 3 eV too low, and that of an oxide of Al and Ti 1.5 eV too high. So a change in the barrier for electrons between insulators was no better than predicting none.", "caveats": ["By our own rule, a cell is partly crystallised if its cations' strongest Bragg peak is over half a perfect crystal's. Glassy ones have 0.15 to 0.4 of it, and some lie between.", "The hybrid's gaps of these glasses can miss those of real films by about 2 eV either way. Silica's is 9.9 eV against a measured 8.9 (Afanas'ev and Stesmans, 2000), and MgO's barriers on GaN are 2.3 eV for holes and 0.1 for electrons, against a measured 1.2 and 2.8 (Supardan and colleagues, 2019)."], "quench_ps": 13.8, "partly_crystallised": false, "strongest_bragg_peak_of_the_cations": 0.335, "barriers_ev": {"electrons": -0.439, "holes": 2.218}, "r2scan_gap_at_one_k_point_ev": 1.727, "largest_force_left_ev_angstrom": 0.042, "structure_from_learned_potential": {"lattice_angstrom": [[9.228, 5.328, 0.0], [-9.228, 5.328, 0.0], [0.0, 0.0, 45.192]], "sites_fractional": [["Si", 0.9964, 0.5005, 0.6067], ["Si", 0.1628, 0.8358, 0.6075], ["Si", 0.9934, 0.9998, 0.6066], ["Si", 0.1635, 0.3352, 0.6072], ["Si", 0.3286, 0.667, 0.6079], ["Si", 0.3291, 0.1672, 0.6065], ["Si", 0.4967, 0.5025, 0.6057], ["Si", 0.6644, 0.8354, 0.6056], ["Si", 0.4977, 0.0068, 0.6075], ["Si", 0.6621, 0.3369, 0.6065], ["Si", 0.8286, 0.6678, 0.606], ["Si", 0.8303, 0.1695, 0.6054], ["C", 0.1637, 0.6692, 0.5932], ["C", 0.3303, 0.0013, 0.5927], ["C", 0.1621, 0.1665, 0.5934], ["C", 0.3305, 0.5019, 0.5926], ["C", 0.4966, 0.8367, 0.5943], ["C", 0.4952, 0.3339, 0.5924], ["C", 0.6635, 0.6686, 0.5917], ["C", 0.8306, 0.0022, 0.5922], ["C", 0.6639, 0.1705, 0.5926], ["C", 0.83, 0.5012, 0.5929], ["C", 0.996, 0.8345, 0.5928], ["C", 0.9975, 0.3344, 0.5922], ["Si", 0.1663, 0.6672, 0.5513], ["Si", 0.3329, 1.0, 0.551], ["Si", 0.1658, 0.1666, 0.5511], ["Si", 0.3327, 0.5004, 0.551], ["Si", 0.4989, 0.8338, 0.5515], ["Si", 0.499, 0.3332, 0.5507], ["Si", 0.6661, 0.667, 0.5504], ["Si", 0.8333, 0.0004, 0.5505], ["Si", 0.666, 0.1675, 0.5508], ["Si", 0.8328, 0.5001, 0.5509], ["Si", 0.9994, 0.8335, 0.5509], ["Si", 0.9998, 0.3337, 0.5507], ["C", 0.1667, 0.5, 0.5369], ["C", 0.3333, 0.8333, 0.5369], ["C", 0.1667, 1.0, 0.5369], ["C", 0.3333, 0.3333, 0.5369], ["C", 0.5, 0.6667, 0.5369], ["C", 0.5, 0.1667, 0.5369], ["C", 0.6667, 0.5, 0.5369], ["C", 0.8333, 0.8333, 0.5369], ["C", 0.6667, 1.0, 0.5369], ["C", 0.8333, 0.3333, 0.5369], ["C", 0.0, 0.6667, 0.5369], ["C", 0.0, 0.1667, 0.5369], ["Si", 0.1667, 0.5, 0.495], ["Si", 0.3333, 0.8333, 0.495], ["Si", 0.1667, 1.0, 0.495], ["Si", 0.3333, 0.3333, 0.495], ["Si", 0.5, 0.6667, 0.495], ["Si", 0.5, 0.1667, 0.495], ["Si", 0.6667, 0.5, 0.495], ["Si", 0.8333, 0.8333, 0.495], ["Si", 0.6667, 1.0, 0.495], ["Si", 0.8333, 0.3333, 0.495], ["Si", 0.0, 0.6667, 0.495], ["Si", 0.0, 0.1667, 0.495], ["C", 0.1667, 0.6667, 0.481], ["C", 0.3333, 0.0, 0.481], ["C", 0.1667, 0.1667, 0.481], ["C", 0.3333, 0.5, 0.481], ["C", 0.5, 0.8333, 0.481], ["C", 0.5, 0.3333, 0.481], ["C", 0.6667, 0.6667, 0.481], ["C", 0.8333, 0.0, 0.481], ["C", 0.6667, 0.1667, 0.481], ["C", 0.8333, 0.5, 0.481], ["C", 0.0, 0.8333, 0.481], ["C", 0.0, 0.3333, 0.481], ["Si", 0.1667, 0.6667, 0.4392], ["Si", 0.3333, 0.0, 0.4392], ["Si", 0.1667, 0.1667, 0.4392], ["Si", 0.3333, 0.5, 0.4392], ["Si", 0.5, 0.8333, 0.4392], ["Si", 0.5, 0.3333, 0.4392], ["Si", 0.6667, 0.6667, 0.4392], ["Si", 0.8333, 0.0, 0.4392], ["Si", 0.6667, 0.1667, 0.4392], ["Si", 0.8333, 0.5, 0.4392], ["Si", 0.0, 0.8333, 0.4392], ["Si", 0.0, 0.3333, 0.4392], ["C", 1.0, 0.5, 0.4254], ["C", 0.1667, 0.8333, 0.4254], ["C", 0.0, 0.0, 0.4254], ["C", 0.1667, 0.3333, 0.4254], ["C", 0.3333, 0.6667, 0.4254], ["C", 0.3333, 0.1667, 0.4254], ["C", 0.5, 0.5, 0.4254], ["C", 0.6667, 0.8333, 0.4254], ["C", 0.5, 1.0, 0.4254], ["C", 0.6667, 0.3333, 0.4254], ["C", 0.8333, 0.6667, 0.4254], ["C", 0.8333, 0.1667, 0.4254], ["Si", 1.0, 0.5, 0.3835], ["Si", 0.1667, 0.8333, 0.3835], ["Si", 0.0, 0.0, 0.3835], ["Si", 0.1667, 0.3333, 0.3835], ["Si", 0.3333, 0.6667, 0.3835], ["Si", 0.3333, 0.1667, 0.3835], ["Si", 0.5, 0.5, 0.3835], ["Si", 0.6667, 0.8333, 0.3835], ["Si", 0.5, 1.0, 0.3835], ["Si", 0.6667, 0.3333, 0.3835], ["Si", 0.8333, 0.6667, 0.3835], ["Si", 0.8333, 0.1667, 0.3835], ["C", 0.1667, 0.6667, 0.3696], ["C", 0.3333, 0.0, 0.3696], ["C", 0.1667, 0.1667, 0.3696], ["C", 0.3333, 0.5, 0.3696], ["C", 0.5, 0.8333, 0.3696], ["C", 0.5, 0.3333, 0.3696], ["C", 0.6667, 0.6667, 0.3696], ["C", 0.8333, 0.0, 0.3696], ["C", 0.6667, 0.1667, 0.3696], ["C", 0.8333, 0.5, 0.3696], ["C", 0.0, 0.8333, 0.3696], ["C", 0.0, 0.3333, 0.3696], ["H", 0.1667, 0.6667, 0.3459], ["H", 0.3333, 0.0, 0.3459], ["H", 0.1667, 0.1667, 0.3459], ["H", 0.3333, 0.5, 0.3459], ["H", 0.5, 0.8333, 0.3459], ["H", 0.5, 0.3333, 0.3459], ["H", 0.6667, 0.6667, 0.3459], ["H", 0.8333, 0.0, 0.3459], ["H", 0.6667, 0.1667, 0.3459], ["H", 0.8333, 0.5, 0.3459], ["H", 0.0, 0.8333, 0.3459], ["H", 0.0, 0.3333, 0.3459], ["Si", 0.0035, 0.5027, 0.9999], ["Si", 0.1683, 0.8346, 0.0006], ["Si", 0.0056, 0.0021, 0.9993], ["Si", 0.17, 0.3382, 0.9995], ["Si", 0.3349, 0.6691, 0.9998], ["Si", 0.3343, 0.1711, 0.9994], ["Si", 0.5003, 0.4997, 0.0004], ["Si", 0.6704, 0.8349, 0.9995], ["Si", 0.5012, 0.9982, 0.0001], ["Si", 0.668, 0.3332, 0.001], ["Si", 0.8389, 0.667, 0.9999], ["Si", 0.8358, 0.168, 0.0007], ["C", 0.1686, 0.6688, 0.0144], ["C", 0.3356, 0.0032, 0.0131], ["C", 0.1688, 0.1707, 0.0137], ["C", 0.3353, 0.503, 0.0141], ["C", 0.5023, 0.8332, 0.0141], ["C", 0.5012, 0.3338, 0.0142], ["C", 0.6698, 0.6671, 0.0127], ["C", 0.8375, 0.0009, 0.0137], ["C", 0.6669, 0.1657, 0.0142], ["C", 0.8357, 0.4996, 0.0141], ["C", 0.0026, 0.8349, 0.0142], ["C", 0.0026, 0.3358, 0.0135], ["Si", 0.1669, 0.667, 0.0558], ["Si", 0.3337, 0.0007, 0.0554], ["Si", 0.1669, 0.1675, 0.0554], ["Si", 0.3335, 0.5006, 0.0557], ["Si", 0.5003, 0.8331, 0.0556], ["Si", 0.4998, 0.3331, 0.0558], ["Si", 0.6673, 0.6669, 0.0552], ["Si", 0.8343, 0.0, 0.0554], ["Si", 0.6664, 0.1661, 0.0558], ["Si", 0.834, 0.5, 0.0557], ["Si", 0.0003, 0.8336, 0.0557], ["Si", 0.0007, 0.3339, 0.0555], ["C", 0.1667, 0.5, 0.0695], ["C", 0.3333, 0.8333, 0.0695], ["C", 0.1667, 1.0, 0.0695], ["C", 0.3333, 0.3333, 0.0695], ["C", 0.5, 0.6667, 0.0695], ["C", 0.5, 0.1667, 0.0695], ["C", 0.6667, 0.5, 0.0695], ["C", 0.8333, 0.8333, 0.0695], ["C", 0.6667, 1.0, 0.0695], ["C", 0.8333, 0.3333, 0.0695], ["C", 0.0, 0.6667, 0.0695], ["C", 0.0, 0.1667, 0.0695], ["Si", 0.1667, 0.5, 0.1114], ["Si", 0.3333, 0.8333, 0.1114], ["Si", 0.1667, 1.0, 0.1114], ["Si", 0.3333, 0.3333, 0.1114], ["Si", 0.5, 0.6667, 0.1114], ["Si", 0.5, 0.1667, 0.1114], ["Si", 0.6667, 0.5, 0.1114], ["Si", 0.8333, 0.8333, 0.1114], ["Si", 0.6667, 1.0, 0.1114], ["Si", 0.8333, 0.3333, 0.1114], ["Si", 0.0, 0.6667, 0.1114], ["Si", 0.0, 0.1667, 0.1114], ["C", 0.1667, 0.6667, 0.1254], ["C", 0.3333, 0.0, 0.1254], ["C", 0.1667, 0.1667, 0.1254], ["C", 0.3333, 0.5, 0.1254], ["C", 0.5, 0.8333, 0.1254], ["C", 0.5, 0.3333, 0.1254], ["C", 0.6667, 0.6667, 0.1254], ["C", 0.8333, 0.0, 0.1254], ["C", 0.6667, 0.1667, 0.1254], ["C", 0.8333, 0.5, 0.1254], ["C", 0.0, 0.8333, 0.1254], ["C", 0.0, 0.3333, 0.1254], ["Si", 0.1667, 0.6667, 0.1672], ["Si", 0.3333, 0.0, 0.1672], ["Si", 0.1667, 0.1667, 0.1672], ["Si", 0.3333, 0.5, 0.1672], ["Si", 0.5, 0.8333, 0.1672], ["Si", 0.5, 0.3333, 0.1672], ["Si", 0.6667, 0.6667, 0.1672], ["Si", 0.8333, 0.0, 0.1672], ["Si", 0.6667, 0.1667, 0.1672], ["Si", 0.8333, 0.5, 0.1672], ["Si", 0.0, 0.8333, 0.1672], ["Si", 0.0, 0.3333, 0.1672], ["C", 1.0, 0.5, 0.181], ["C", 0.1667, 0.8333, 0.181], ["C", 0.0, 0.0, 0.181], ["C", 0.1667, 0.3333, 0.181], ["C", 0.3333, 0.6667, 0.181], ["C", 0.3333, 0.1667, 0.181], ["C", 0.5, 0.5, 0.181], ["C", 0.6667, 0.8333, 0.181], ["C", 0.5, 1.0, 0.181], ["C", 0.6667, 0.3333, 0.181], ["C", 0.8333, 0.6667, 0.181], ["C", 0.8333, 0.1667, 0.181], ["Si", 1.0, 0.5, 0.2229], ["Si", 0.1667, 0.8333, 0.2229], ["Si", 0.0, 0.0, 0.2229], ["Si", 0.1667, 0.3333, 0.2229], ["Si", 0.3333, 0.6667, 0.2229], ["Si", 0.3333, 0.1667, 0.2229], ["Si", 0.5, 0.5, 0.2229], ["Si", 0.6667, 0.8333, 0.2229], ["Si", 0.5, 1.0, 0.2229], ["Si", 0.6667, 0.3333, 0.2229], ["Si", 0.8333, 0.6667, 0.2229], ["Si", 0.8333, 0.1667, 0.2229], ["C", 0.1667, 0.6667, 0.2368], ["C", 0.3333, 0.0, 0.2368], ["C", 0.1667, 0.1667, 0.2368], ["C", 0.3333, 0.5, 0.2368], ["C", 0.5, 0.8333, 0.2368], ["C", 0.5, 0.3333, 0.2368], ["C", 0.6667, 0.6667, 0.2368], ["C", 0.8333, 0.0, 0.2368], ["C", 0.6667, 0.1667, 0.2368], ["C", 0.8333, 0.5, 0.2368], ["C", 0.0, 0.8333, 0.2368], ["C", 0.0, 0.3333, 0.2368], ["H", 0.1667, 0.6667, 0.2605], ["H", 0.3333, 0.0, 0.2605], ["H", 0.1667, 0.1667, 0.2605], ["H", 0.3333, 0.5, 0.2605], ["H", 0.5, 0.8333, 0.2605], ["H", 0.5, 0.3333, 0.2605], ["H", 0.6667, 0.6667, 0.2605], ["H", 0.8333, 0.0, 0.2605], ["H", 0.6667, 0.1667, 0.2605], ["H", 0.8333, 0.5, 0.2605], ["H", 0.0, 0.8333, 0.2605], ["H", 0.0, 0.3333, 0.2605], ["O", 0.0191, 0.8294, 0.9174], ["O", 0.7773, 0.815, 0.7451], ["O", 0.444, 0.0152, 0.8614], ["O", 0.7805, 0.9997, 0.6963], ["Ti", 0.9759, 0.6567, 0.9347], ["O", 0.8603, 0.663, 0.9643], ["Ti", 0.2879, 0.1469, 0.7321], ["Ti", 0.8009, 0.8643, 0.6714], ["O", 0.3143, 0.6526, 0.6438], ["O", 0.9604, 0.854, 0.6939], ["O", 0.2265, 0.9705, 0.7472], ["Hf", 0.1539, 0.4972, 0.6675], ["O", 0.7867, 0.4951, 0.8501], ["O", 0.9834, 0.9911, 0.6439], ["O", 0.7703, 0.2189, 0.8616], ["Ti", 0.3705, 0.637, 0.7317], ["Ti", 0.2967, 0.889, 0.773], ["O", 0.0685, 0.2339, 0.8623], ["O", 0.4008, 0.3466, 0.857], ["Ti", 0.8371, 0.7039, 0.7207], ["O", 0.3685, 0.6607, 0.86], ["Ti", 0.3653, 0.3492, 0.9369], ["O", 0.6544, 0.2043, 0.6951], ["O", 0.6328, 0.9163, 0.8525], ["O", 0.9634, 0.6809, 0.7452], ["O", 0.5154, 0.5926, 0.8151], ["Hf", 0.6872, 0.0083, 0.939], ["O", 0.5032, 0.8554, 0.91], ["O", 0.2143, 0.237, 0.7545], ["O", 0.5199, 0.8041, 0.7203], ["Ti", 0.3316, 0.8397, 0.9357], ["O", 0.323, 0.6718, 0.9637], ["O", 0.3397, 0.0635, 0.6941], ["O", 0.6751, 0.8478, 0.9636], ["Ti", 0.6493, 0.381, 0.7219], ["O", 0.8777, 0.1495, 0.7506], ["O", 0.1251, 0.8156, 0.797], ["O", 0.5218, 0.0084, 0.7602], ["O", 0.4809, 0.2449, 0.7478], ["Hf", 0.9565, 0.6498, 0.8187], ["O", 0.9984, 0.4939, 0.6425], ["O", 0.3244, 0.1801, 0.963], ["O", 0.4392, 0.5762, 0.759], ["O", 0.1731, 0.6679, 0.9198], ["O", 0.1239, 0.6292, 0.6981], ["Ti", 0.8719, 0.3016, 0.7716], ["Hf", 0.6784, 0.9484, 0.7459], ["O", 0.5102, 0.353, 0.9157], ["Ti", 0.5467, 0.1768, 0.7801], ["O", 0.6857, 0.6876, 0.6897], ["Ti", 0.0753, 0.6058, 0.7346], ["Ti", 0.2253, 0.208, 0.8695], ["O", 0.8261, 0.1625, 0.965], ["O", 0.9744, 0.3073, 0.6929], ["O", 0.1589, 0.8542, 0.6432], ["O", 0.7474, 0.3272, 0.7517], ["Ti", 0.4593, 0.661, 0.8917], ["O", 0.8345, 0.5002, 0.9153], ["Ti", 0.16, 0.4958, 0.9367], ["Hf", 0.0929, 0.2744, 0.7268], ["O", 0.6292, 0.8443, 0.7857], ["Ti", 0.494, 0.1714, 0.6688], ["O", 0.0211, 0.3661, 0.9119], ["Hf", 0.6448, 0.6591, 0.7762], ["Hf", 0.2567, 0.9183, 0.8369], ["O", 0.5121, 0.5083, 0.6419], ["Ti", 0.9271, 0.2257, 0.8846], ["Ti", 0.6004, 0.0311, 0.8768], ["O", 0.6801, 0.843, 0.6417], ["O", 0.2092, 0.1729, 0.9114], ["O", 0.4829, 0.4797, 0.9646], ["O", 0.8123, 0.0526, 0.9022], ["O", 0.4992, 0.9806, 0.9636], ["O", 0.1817, 0.3586, 0.9631], ["O", 0.3247, 0.1593, 0.6432], ["O", 0.3558, 0.8201, 0.81], ["O", 0.1728, 0.8375, 0.9639], ["Ti", 0.1523, 0.9975, 0.9345], ["O", 0.3766, 0.0626, 0.7988], ["O", 0.5205, 0.3533, 0.6914], ["O", 0.028, 0.003, 0.9636], ["O", 0.7952, 0.5246, 0.6987], ["O", 0.2534, 0.4696, 0.7083], ["O", 0.0488, 0.4292, 0.7513], ["O", 0.5964, 0.3257, 0.8134], ["O", 0.5972, 0.6289, 0.8769], ["Ti", 0.756, 0.3289, 0.83], ["O", 0.7236, 0.1839, 0.7995], ["O", 0.3314, 0.4999, 0.9157], ["O", 0.8113, 0.6618, 0.6422], ["O", 0.1876, 0.0487, 0.851], ["O", 0.2614, 0.7157, 0.7516], ["O", 0.3094, 0.9742, 0.9192], ["O", 0.5025, 0.0389, 0.6436], ["O", 0.1622, 0.3433, 0.6428], ["O", 0.0857, 0.7419, 0.852], ["O", 0.9231, 0.4489, 0.8061], ["Hf", 0.1496, 0.9959, 0.6707], ["O", 0.6422, 0.1578, 0.9139], ["Ti", 0.7986, 0.1711, 0.6804], ["Ti", 0.667, 0.336, 0.9255], ["Ti", 0.6561, 0.5212, 0.6654], ["O", 0.018, 0.5132, 0.9635], ["O", 0.1508, 0.1482, 0.7022], ["O", 0.8199, 0.1642, 0.6417], ["O", 0.666, 0.3305, 0.965], ["Hf", 0.5927, 0.5012, 0.8433], ["Hf", 0.4983, 0.7726, 0.8241], ["O", 0.6464, 0.3443, 0.6431], ["O", 0.6706, 0.5373, 0.7445], ["O", 0.7793, 0.6595, 0.8084]]}, "structure_after_r2scan": {"lattice_angstrom": [[9.228, 5.328, 0.0], [-9.228, 5.328, 0.0], [0.0, 0.0, 45.192]], "sites_fractional": [["Si", 0.9971, 0.4984, 0.6066], ["Si", 0.1633, 0.8332, 0.6069], ["Si", 0.9941, 0.9976, 0.6065], ["Si", 0.1638, 0.3327, 0.6069], ["Si", 0.3285, 0.6643, 0.6077], ["Si", 0.3296, 0.165, 0.6063], ["Si", 0.4969, 0.5002, 0.6054], ["Si", 0.6646, 0.833, 0.6055], ["Si", 0.4978, 0.004, 0.6069], ["Si", 0.6624, 0.3344, 0.6061], ["Si", 0.8288, 0.6659, 0.6059], ["Si", 0.8306, 0.1672, 0.6052], ["C", 0.164, 0.667, 0.593], ["C", 0.3307, 0.9994, 0.5925], ["C", 0.1626, 0.1646, 0.5934], ["C", 0.3308, 0.4998, 0.5926], ["C", 0.4967, 0.8342, 0.5943], ["C", 0.4954, 0.3321, 0.5923], ["C", 0.6635, 0.6667, 0.5917], ["C", 0.8309, 0.0003, 0.5922], ["C", 0.6644, 0.1685, 0.5925], ["C", 0.8305, 0.4997, 0.593], ["C", 0.9962, 0.8324, 0.5927], ["C", 0.9977, 0.3324, 0.5921], ["Si", 0.1663, 0.6668, 0.5512], ["Si", 0.3329, 0.9997, 0.5509], ["Si", 0.1659, 0.1661, 0.5511], ["Si", 0.3328, 0.5, 0.5509], ["Si", 0.4989, 0.8333, 0.5513], ["Si", 0.4989, 0.3328, 0.5506], ["Si", 0.6661, 0.6666, 0.5504], ["Si", 0.8334, 0.0001, 0.5505], ["Si", 0.6662, 0.1672, 0.5507], ["Si", 0.833, 0.4998, 0.5509], ["Si", 0.9993, 0.833, 0.5509], ["Si", 0.9998, 0.3332, 0.5507], ["C", 0.1667, 0.5, 0.5369], ["C", 0.3333, 0.8333, 0.5369], ["C", 0.1667, 1.0, 0.5369], ["C", 0.3333, 0.3333, 0.5369], ["C", 0.5, 0.6667, 0.5369], ["C", 0.5, 0.1667, 0.5369], ["C", 0.6667, 0.5, 0.5369], ["C", 0.8333, 0.8333, 0.5369], ["C", 0.6667, 1.0, 0.5369], ["C", 0.8333, 0.3333, 0.5369], ["C", 0.0, 0.6667, 0.5369], ["C", 0.0, 0.1667, 0.5369], ["Si", 0.1667, 0.5, 0.495], ["Si", 0.3333, 0.8333, 0.495], ["Si", 0.1667, 1.0, 0.495], ["Si", 0.3333, 0.3333, 0.495], ["Si", 0.5, 0.6667, 0.495], ["Si", 0.5, 0.1667, 0.495], ["Si", 0.6667, 0.5, 0.495], ["Si", 0.8333, 0.8333, 0.495], ["Si", 0.6667, 1.0, 0.495], ["Si", 0.8333, 0.3333, 0.495], ["Si", 0.0, 0.6667, 0.495], ["Si", 0.0, 0.1667, 0.495], ["C", 0.1667, 0.6667, 0.481], ["C", 0.3333, 0.0, 0.481], ["C", 0.1667, 0.1667, 0.481], ["C", 0.3333, 0.5, 0.481], ["C", 0.5, 0.8333, 0.481], ["C", 0.5, 0.3333, 0.481], ["C", 0.6667, 0.6667, 0.481], ["C", 0.8333, 0.0, 0.481], ["C", 0.6667, 0.1667, 0.481], ["C", 0.8333, 0.5, 0.481], ["C", 0.0, 0.8333, 0.481], ["C", 0.0, 0.3333, 0.481], ["Si", 0.1667, 0.6667, 0.4392], ["Si", 0.3333, 0.0, 0.4392], ["Si", 0.1667, 0.1667, 0.4392], ["Si", 0.3333, 0.5, 0.4392], ["Si", 0.5, 0.8333, 0.4392], ["Si", 0.5, 0.3333, 0.4392], ["Si", 0.6667, 0.6667, 0.4392], ["Si", 0.8333, 0.0, 0.4392], ["Si", 0.6667, 0.1667, 0.4392], ["Si", 0.8333, 0.5, 0.4392], ["Si", 0.0, 0.8333, 0.4392], ["Si", 0.0, 0.3333, 0.4392], ["C", 1.0, 0.5, 0.4254], ["C", 0.1667, 0.8333, 0.4254], ["C", 0.0, 0.0, 0.4254], ["C", 0.1667, 0.3333, 0.4254], ["C", 0.3333, 0.6667, 0.4254], ["C", 0.3333, 0.1667, 0.4254], ["C", 0.5, 0.5, 0.4254], ["C", 0.6667, 0.8333, 0.4254], ["C", 0.5, 1.0, 0.4254], ["C", 0.6667, 0.3333, 0.4254], ["C", 0.8333, 0.6667, 0.4254], ["C", 0.8333, 0.1667, 0.4254], ["Si", 1.0, 0.5, 0.3835], ["Si", 0.1667, 0.8333, 0.3835], ["Si", 0.0, 0.0, 0.3835], ["Si", 0.1667, 0.3333, 0.3835], ["Si", 0.3333, 0.6667, 0.3835], ["Si", 0.3333, 0.1667, 0.3835], ["Si", 0.5, 0.5, 0.3835], ["Si", 0.6667, 0.8333, 0.3835], ["Si", 0.5, 1.0, 0.3835], ["Si", 0.6667, 0.3333, 0.3835], ["Si", 0.8333, 0.6667, 0.3835], ["Si", 0.8333, 0.1667, 0.3835], ["C", 0.1667, 0.6667, 0.3696], ["C", 0.3333, 0.0, 0.3696], ["C", 0.1667, 0.1667, 0.3696], ["C", 0.3333, 0.5, 0.3696], ["C", 0.5, 0.8333, 0.3696], ["C", 0.5, 0.3333, 0.3696], ["C", 0.6667, 0.6667, 0.3696], ["C", 0.8333, 0.0, 0.3696], ["C", 0.6667, 0.1667, 0.3696], ["C", 0.8333, 0.5, 0.3696], ["C", 0.0, 0.8333, 0.3696], ["C", 0.0, 0.3333, 0.3696], ["H", 0.1667, 0.6667, 0.3459], ["H", 0.3333, 0.0, 0.3459], ["H", 0.1667, 0.1667, 0.3459], ["H", 0.3333, 0.5, 0.3459], ["H", 0.5, 0.8333, 0.3459], ["H", 0.5, 0.3333, 0.3459], ["H", 0.6667, 0.6667, 0.3459], ["H", 0.8333, 0.0, 0.3459], ["H", 0.6667, 0.1667, 0.3459], ["H", 0.8333, 0.5, 0.3459], ["H", 0.0, 0.8333, 0.3459], ["H", 0.0, 0.3333, 0.3459], ["Si", 0.0039, 0.5009, 1.0], ["Si", 0.169, 0.8331, 0.0006], ["Si", 0.006, 0.0003, 0.9993], ["Si", 0.1707, 0.3361, 0.9997], ["Si", 0.3354, 0.6669, 0.9999], ["Si", 0.3349, 0.1693, 0.9996], ["Si", 0.501, 0.4982, 0.0005], ["Si", 0.6707, 0.8331, 0.9997], ["Si", 0.5019, 0.9966, 0.0001], ["Si", 0.6684, 0.3315, 0.001], ["Si", 0.8394, 0.6655, 0.9998], ["Si", 0.8364, 0.1666, 0.0007], ["C", 0.169, 0.6673, 0.0142], ["C", 0.3363, 0.0016, 0.0129], ["C", 0.1691, 0.1689, 0.0136], ["C", 0.3361, 0.5014, 0.014], ["C", 0.5026, 0.8317, 0.014], ["C", 0.502, 0.3325, 0.0141], ["C", 0.6704, 0.6656, 0.0126], ["C", 0.8381, 0.9997, 0.0135], ["C", 0.6676, 0.1644, 0.014], ["C", 0.836, 0.4982, 0.0139], ["C", 0.003, 0.8334, 0.014], ["C", 0.0032, 0.3343, 0.0134], ["Si", 0.1669, 0.6667, 0.0557], ["Si", 0.3339, 0.0005, 0.0554], ["Si", 0.1668, 0.1672, 0.0555], ["Si", 0.3336, 0.5003, 0.0557], ["Si", 0.5003, 0.8328, 0.0556], ["Si", 0.4999, 0.3328, 0.0558], ["Si", 0.6673, 0.6665, 0.0552], ["Si", 0.8344, 0.9998, 0.0554], ["Si", 0.6664, 0.1658, 0.0557], ["Si", 0.834, 0.4997, 0.0557], ["Si", 0.0003, 0.8333, 0.0556], ["Si", 0.0007, 0.3335, 0.0555], ["C", 0.1667, 0.5, 0.0695], ["C", 0.3333, 0.8333, 0.0695], ["C", 0.1667, 1.0, 0.0695], ["C", 0.3333, 0.3333, 0.0695], ["C", 0.5, 0.6667, 0.0695], ["C", 0.5, 0.1667, 0.0695], ["C", 0.6667, 0.5, 0.0695], ["C", 0.8333, 0.8333, 0.0695], ["C", 0.6667, 1.0, 0.0695], ["C", 0.8333, 0.3333, 0.0695], ["C", 0.0, 0.6667, 0.0695], ["C", 0.0, 0.1667, 0.0695], ["Si", 0.1667, 0.5, 0.1114], ["Si", 0.3333, 0.8333, 0.1114], ["Si", 0.1667, 1.0, 0.1114], ["Si", 0.3333, 0.3333, 0.1114], ["Si", 0.5, 0.6667, 0.1114], ["Si", 0.5, 0.1667, 0.1114], ["Si", 0.6667, 0.5, 0.1114], ["Si", 0.8333, 0.8333, 0.1114], ["Si", 0.6667, 1.0, 0.1114], ["Si", 0.8333, 0.3333, 0.1114], ["Si", 0.0, 0.6667, 0.1114], ["Si", 0.0, 0.1667, 0.1114], ["C", 0.1667, 0.6667, 0.1254], ["C", 0.3333, 0.0, 0.1254], ["C", 0.1667, 0.1667, 0.1254], ["C", 0.3333, 0.5, 0.1254], ["C", 0.5, 0.8333, 0.1254], ["C", 0.5, 0.3333, 0.1254], ["C", 0.6667, 0.6667, 0.1254], ["C", 0.8333, 0.0, 0.1254], ["C", 0.6667, 0.1667, 0.1254], ["C", 0.8333, 0.5, 0.1254], ["C", 0.0, 0.8333, 0.1254], ["C", 0.0, 0.3333, 0.1254], ["Si", 0.1667, 0.6667, 0.1672], ["Si", 0.3333, 0.0, 0.1672], ["Si", 0.1667, 0.1667, 0.1672], ["Si", 0.3333, 0.5, 0.1672], ["Si", 0.5, 0.8333, 0.1672], ["Si", 0.5, 0.3333, 0.1672], ["Si", 0.6667, 0.6667, 0.1672], ["Si", 0.8333, 0.0, 0.1672], ["Si", 0.6667, 0.1667, 0.1672], ["Si", 0.8333, 0.5, 0.1672], ["Si", 0.0, 0.8333, 0.1672], ["Si", 0.0, 0.3333, 0.1672], ["C", 1.0, 0.5, 0.181], ["C", 0.1667, 0.8333, 0.181], ["C", 0.0, 0.0, 0.181], ["C", 0.1667, 0.3333, 0.181], ["C", 0.3333, 0.6667, 0.181], ["C", 0.3333, 0.1667, 0.181], ["C", 0.5, 0.5, 0.181], ["C", 0.6667, 0.8333, 0.181], ["C", 0.5, 1.0, 0.181], ["C", 0.6667, 0.3333, 0.181], ["C", 0.8333, 0.6667, 0.181], ["C", 0.8333, 0.1667, 0.181], ["Si", 1.0, 0.5, 0.2229], ["Si", 0.1667, 0.8333, 0.2229], ["Si", 0.0, 0.0, 0.2229], ["Si", 0.1667, 0.3333, 0.2229], ["Si", 0.3333, 0.6667, 0.2229], ["Si", 0.3333, 0.1667, 0.2229], ["Si", 0.5, 0.5, 0.2229], ["Si", 0.6667, 0.8333, 0.2229], ["Si", 0.5, 1.0, 0.2229], ["Si", 0.6667, 0.3333, 0.2229], ["Si", 0.8333, 0.6667, 0.2229], ["Si", 0.8333, 0.1667, 0.2229], ["C", 0.1667, 0.6667, 0.2368], ["C", 0.3333, 0.0, 0.2368], ["C", 0.1667, 0.1667, 0.2368], ["C", 0.3333, 0.5, 0.2368], ["C", 0.5, 0.8333, 0.2368], ["C", 0.5, 0.3333, 0.2368], ["C", 0.6667, 0.6667, 0.2368], ["C", 0.8333, 0.0, 0.2368], ["C", 0.6667, 0.1667, 0.2368], ["C", 0.8333, 0.5, 0.2368], ["C", 0.0, 0.8333, 0.2368], ["C", 0.0, 0.3333, 0.2368], ["H", 0.1667, 0.6667, 0.2605], ["H", 0.3333, 0.0, 0.2605], ["H", 0.1667, 0.1667, 0.2605], ["H", 0.3333, 0.5, 0.2605], ["H", 0.5, 0.8333, 0.2605], ["H", 0.5, 0.3333, 0.2605], ["H", 0.6667, 0.6667, 0.2605], ["H", 0.8333, 0.0, 0.2605], ["H", 0.6667, 0.1667, 0.2605], ["H", 0.8333, 0.5, 0.2605], ["H", 0.0, 0.8333, 0.2605], ["H", 0.0, 0.3333, 0.2605], ["O", 0.0222, 0.8248, 0.9173], ["O", 0.7833, 0.8025, 0.7449], ["O", 0.4522, 0.0053, 0.8606], ["O", 0.786, 0.9889, 0.6956], ["Ti", 0.9768, 0.6509, 0.9353], ["O", 0.861, 0.6606, 0.9641], ["Ti", 0.288, 0.1312, 0.7328], ["Ti", 0.8015, 0.8504, 0.6705], ["O", 0.3134, 0.6475, 0.6436], ["O", 0.9633, 0.8413, 0.6932], ["O", 0.232, 0.9555, 0.7475], ["Hf", 0.1545, 0.4921, 0.667], ["O", 0.7906, 0.4815, 0.8502], ["O", 0.9856, 0.9863, 0.6438], ["O", 0.7793, 0.2082, 0.8612], ["Ti", 0.3798, 0.624, 0.732], ["Ti", 0.3109, 0.8776, 0.773], ["O", 0.0744, 0.223, 0.8623], ["O", 0.4069, 0.3349, 0.857], ["Ti", 0.8428, 0.6912, 0.7199], ["O", 0.3744, 0.6521, 0.8602], ["Ti", 0.3685, 0.3443, 0.9376], ["O", 0.6571, 0.1965, 0.6944], ["O", 0.6425, 0.9068, 0.8531], ["O", 0.9689, 0.6694, 0.7447], ["O", 0.5248, 0.5821, 0.8154], ["Hf", 0.6903, 0.0052, 0.9398], ["O", 0.5064, 0.8502, 0.9099], ["O", 0.2155, 0.2237, 0.7546], ["O", 0.528, 0.7925, 0.7204], ["Ti", 0.3338, 0.8363, 0.9358], ["O", 0.3239, 0.6672, 0.9636], ["O", 0.3414, 0.0551, 0.6938], ["O", 0.6751, 0.8439, 0.9636], ["Ti", 0.6533, 0.3691, 0.7213], ["O", 0.8828, 0.1377, 0.7501], ["O", 0.1345, 0.7976, 0.7972], ["O", 0.5255, 0.9947, 0.7603], ["O", 0.4835, 0.2307, 0.7471], ["Hf", 0.9638, 0.6378, 0.8196], ["O", 0.0005, 0.4904, 0.6424], ["O", 0.3264, 0.1773, 0.963], ["O", 0.4474, 0.5604, 0.7589], ["O", 0.1745, 0.6645, 0.9199], ["O", 0.1231, 0.6202, 0.6983], ["Ti", 0.8759, 0.2886, 0.7715], ["Hf", 0.687, 0.9337, 0.7461], ["O", 0.5132, 0.3482, 0.9156], ["Ti", 0.5519, 0.1678, 0.7801], ["O", 0.687, 0.6762, 0.69], ["Ti", 0.0836, 0.5968, 0.7352], ["Ti", 0.2303, 0.1961, 0.8696], ["O", 0.8281, 0.1613, 0.9648], ["O", 0.9772, 0.2964, 0.6927], ["O", 0.1607, 0.8488, 0.6428], ["O", 0.7509, 0.313, 0.7512], ["Ti", 0.4655, 0.6553, 0.8922], ["O", 0.8369, 0.4947, 0.9154], ["Ti", 0.1635, 0.4927, 0.9372], ["Hf", 0.0969, 0.2638, 0.7265], ["O", 0.6372, 0.8318, 0.7858], ["Ti", 0.4947, 0.1636, 0.6683], ["O", 0.0277, 0.362, 0.9114], ["Hf", 0.6536, 0.6467, 0.7764], ["Hf", 0.2632, 0.907, 0.8367], ["O", 0.5122, 0.5032, 0.6418], ["Ti", 0.9349, 0.2173, 0.8852], ["Ti", 0.6069, 0.0218, 0.8771], ["O", 0.6803, 0.8373, 0.6417], ["O", 0.2123, 0.1657, 0.9111], ["O", 0.4852, 0.4775, 0.9645], ["O", 0.8163, 0.046, 0.9029], ["O", 0.5012, 0.9791, 0.9633], ["O", 0.1823, 0.3547, 0.963], ["O", 0.3265, 0.1553, 0.6432], ["O", 0.3703, 0.8137, 0.8099], ["O", 0.1745, 0.8357, 0.9637], ["Ti", 0.1524, 0.9907, 0.9351], ["O", 0.3821, 0.0527, 0.7986], ["O", 0.523, 0.3464, 0.6913], ["O", 0.0284, 0.9999, 0.9634], ["O", 0.7975, 0.5138, 0.6979], ["O", 0.2556, 0.4612, 0.7082], ["O", 0.0519, 0.4174, 0.7515], ["O", 0.6032, 0.3154, 0.8126], ["O", 0.6022, 0.6214, 0.8769], ["Ti", 0.7621, 0.3171, 0.8298], ["O", 0.7276, 0.1719, 0.7991], ["O", 0.3348, 0.4956, 0.9157], ["O", 0.8111, 0.66, 0.6423], ["O", 0.1949, 0.0392, 0.8501], ["O", 0.2717, 0.704, 0.7515], ["O", 0.3128, 0.9705, 0.9188], ["O", 0.5025, 0.0328, 0.6432], ["O", 0.162, 0.3386, 0.6427], ["O", 0.094, 0.733, 0.8525], ["O", 0.9284, 0.4369, 0.8061], ["Hf", 0.1516, 0.9884, 0.6701], ["O", 0.6458, 0.1531, 0.913], ["Ti", 0.8012, 0.1603, 0.6804], ["Ti", 0.6692, 0.3301, 0.9256], ["Ti", 0.6539, 0.5117, 0.665], ["O", 0.0185, 0.51, 0.9632], ["O", 0.1515, 0.1362, 0.7025], ["O", 0.8205, 0.1596, 0.6416], ["O", 0.6662, 0.3259, 0.9649], ["Hf", 0.5981, 0.4911, 0.8442], ["Hf", 0.5091, 0.7628, 0.8249], ["O", 0.6471, 0.3399, 0.6428], ["O", 0.6776, 0.5244, 0.7446], ["O", 0.7897, 0.6503, 0.8083]]}, "definitions": "The barrier for holes is the channel's valence edge less the insulator's, and that for electrons is the insulator's conduction edge less the channel's. By our own rule, the glass's valence edge passes over one filled level for every 20 anions, which in oxides usually puts it 0.2 to 0.7 eV under the highest, and with nitrogen can put it further. Its conduction edge passes over up to as many empty levels that are spread over fewer than ten atoms.", "run_times": ["r²SCAN and HSE06 on the channel's crystal (8 atoms): 8 s on 16 vCPUs (Intel Xeon).", "melt, quench and vibrations of the glass with PET-MAD, 6 runs (102 atoms): 1,561 to 2,541 s each on 4 vCPUs (AMD EPYC).", "r²SCAN relaxation of the glass in the DFT code, 6 runs (102 atoms): 176 to 588 s each on 16 vCPUs (AMD EPYC).", "levels of the glass in the DFT code, once with HSE06 and twice with dielectric-dependent PBE0, 6 runs (102 atoms): 340 to 670 s each on 16 vCPUs (AMD EPYC).", "melt and quench of the insulator on the channel with PET-MAD, 10 runs (279 atoms): 821 to 2,908 s each on 16 vCPUs (AMD EPYC, Intel Xeon).", "r²SCAN relaxation of the stack in the DFT code, 10 runs (375 atoms): 236 to 998 s each on 16 vCPUs (AMD EPYC, Intel Xeon)."]}